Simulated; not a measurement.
{"material": "bilayer Mg₂Al₂Te₅", "family": "van der Waals bilayers", "design": {"layer": "Mg2Al2Te5"}, "joint": "bilayer Mg₂Al₂Te₅", "method": "Two layers in vacuum, at 0 K, with their atoms and lattice relaxed in r²SCAN+rVV10 (PAW, 500 eV, and 700 eV for the lattice). They are also pressed up to 1.2 Å closer and relaxed again, and the lower minimum is kept. Stiffnesses are those between the layers' centres of mass, with each plane of atoms free to move as a whole, and that for shear is the mean of two directions. The parted layers keep the joint's lattice. Where a crystal has two unlike gaps that alternate, only one is calculated. Band gaps are found on a k-mesh, where any spin–orbit shift is r²SCAN's, and any shift to HSE06 is interpolated from a mesh that may be coarser. Energies and forces have no spin–orbit coupling or dipole correction. No other stacking, magnetic order or charge-density wave is sought.", "check_against_measurements": {"summary": "Against the shear modes of few-layer graphene, hBN and 18 stacks of chalcogenides, measured by Raman scattering or pump and probe, the mean shear stiffness was 38% off in a change between two of them, and it met the check's bar only without Bi₂Te₃ (Zhao et al., 2014), which had been set aside beforehand. It was too low in every case, and by 26 to 62% in the tellurides, among them MnBi₂Te₄ (Bartram et al., 2022), the only magnet or ternary, and one crystal's softer direction was threefold off (Froehlicher et al., 2017). Against breathing modes the normal stiffness was too low in 17 of 20 crystals, and most of its error is from Bi₂Te₃ and MnBi₂Te₄, whose measurements others contradict. The gap was 0.15 Å wider on average than 26 bulk crystals' (Crystallography Open Database), or 0.08 Å without the four whose outermost atoms are pnictogens. The work of separation missed its bar, and at 0.19 J/m² off in a change did no better than predicting none.", "properties": {"shear stiffness": {"bar": "met", "least_change_taken_as_resolved": "40%"}, "normal stiffness": {"bar": "missed, with an error in a change of 76% on all 20 crystals, against a bar of 28%, and 104% for predicting no change", "least_change_taken_as_resolved": "80%"}, "gap between the layers": {"bar": "missed, with an error in a change of 0.33 Å, against a bar of 0.15, and 0.64 for predicting no change", "least_change_taken_as_resolved": "0.35 Å"}}, "failed": {"work of separation": "an error in a change of 0.19 J/m², against a bar of 0.10 and 0.19 for predicting no change"}}, "start": "The layers began as they lie in a library's structure of the crystal, which a learned potential had relaxed. The library doesn't list that structure as measured. Their gap began at 3.98 Å. Once relaxed, they were pressed 1.2 Å closer and relaxed again, which led to the same energy, within 0.002 J/m².", "spins": "The calculation has no spin polarisation.", "k_mesh": [15, 15], "values": {"normal_stiffness_GPa_per_nm": 29.7, "breathing_mode_per_cm": 14.4, "breathing_mode_share_of_rigid_motion": 0.98, "shear_stiffness_GPa_per_nm": 8.3, "shear_modes_per_cm": [7.5, 7.6], "gap_between_outermost_nuclei_angstrom": 3.573, "nearest_atoms": "Te–Te", "nearest_distance_angstrom": 4.32, "work_of_separation_J_per_m2": 0.229, "rigid_pull_angstrom_and_J_per_m2": [[-0.3575, 0.0326], [-0.1775, 0.0068], [0.0025, 0.0], [0.1825, 0.0051], [0.3625, 0.0172], [0.5425, 0.0328], [0.7225, 0.0499], [0.9025, 0.0669], [1.0825, 0.0832]], "one_layer_as_it_lies_in_the_joint": {"method": "HSE06 plus r²SCAN's spin–orbit shift", "band_gap_eV": 1.38}, "bilayer": {"method": "HSE06 plus r²SCAN's spin–orbit shift", "band_gap_eV": 1.26}}, "structure_before_relaxing": {"lattice_angstrom": [[4.274, 0.0, 0.0], [-2.137, 3.7014, 0.0], [0.0, 0.0, 48.6]], "symbols": ["Mg", "Te", "Te", "Al", "Mg", "Te", "Te", "Al", "Te", "Mg", "Te", "Te", "Al", "Mg", "Te", "Te", "Al", "Te"], "positions_angstrom": [[0.0, 2.468, 17.081], [2.137, 1.234, 18.585], [0.0, 0.0, 15.35], [2.137, 1.234, 21.128], [2.137, 1.234, 13.618], [0.0, 2.468, 22.312], [0.0, 2.468, 12.114], [0.0, 2.468, 9.571], [2.137, 1.234, 8.387], [0.0, 2.468, 34.982], [2.137, 1.234, 36.486], [0.0, 0.0, 33.25], [2.137, 1.234, 39.029], [2.137, 1.234, 31.519], [0.0, 2.468, 40.213], [0.0, 2.468, 30.015], [0.0, 2.468, 27.472], [2.137, 1.234, 26.288]], "layer": [0, 0, 0, 0, 0, 0, 0, 0, 0, 1, 1, 1, 1, 1, 1, 1, 1, 1]}, "structure": {"lattice_angstrom": [[4.2133, 0.0, 0.0], [-2.1067, 3.6488, 0.0], [0.0, 0.0, 48.6]], "symbols": ["Mg", "Te", "Te", "Al", "Mg", "Te", "Te", "Al", "Te", "Mg", "Te", "Te", "Al", "Mg", "Te", "Te", "Al", "Te"], "positions_angstrom": [[0.0, 2.433, 17.293], [2.107, 1.216, 18.815], [0.0, 0.0, 15.564], [2.107, 1.216, 21.332], [2.107, 1.216, 13.834], [0.0, 2.433, 22.512], [0.0, 2.433, 12.313], [0.0, 2.433, 9.795], [2.107, 1.216, 8.615], [0.0, 2.433, 34.763], [2.107, 1.216, 36.285], [0.0, 0.0, 33.034], [2.107, 1.216, 38.802], [2.107, 1.216, 31.304], [0.0, 2.433, 39.982], [0.0, 2.433, 29.783], [0.0, 2.433, 27.265], [2.107, 1.216, 26.085]], "layer": [0, 0, 0, 0, 0, 0, 0, 0, 0, 1, 1, 1, 1, 1, 1, 1, 1, 1]}, "run_times": ["r²SCAN+rVV10 relaxation of the lattice in the DFT code, 2 runs (18 atoms): 137 to 198 s each on 16 vCPUs (AMD EPYC).", "r²SCAN+rVV10 relaxation, 3 runs (9 to 18 atoms): 11 to 23 s each on 16 vCPUs (AMD EPYC, Intel Xeon).", "r²SCAN+rVV10 single points, 13 runs (18 atoms): 73 to 856 s each on 16 vCPUs (AMD EPYC, Intel Xeon).", "r²SCAN+rVV10 band edges, 4 runs (9 to 18 atoms): 6 to 20 s each on 16 vCPUs (AMD EPYC, Intel Xeon).", "r²SCAN spin–orbit band edges (9 atoms): 38 s on 16 vCPUs (AMD EPYC).", "HSE06 band edges, 2 runs (9 to 18 atoms): 40 to 215 s each on 16 vCPUs (AMD EPYC).", "r²SCAN spin–orbit band edges (18 atoms): 118 s on 60 vCPUs (AMD EPYC)."]}